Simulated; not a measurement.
{"formula": "KSrB12", "space_group": "Fm-3m", "property": "orbital make-up of the electronic states", "method": {"name": "r²SCAN, with Löwdin's projections of the states", "program": "our DFT code", "known_error": "In our tests on 61 crystals, our DFT code and VASP agreed within 0.05 eV on a centre and 1 point on a share nine times in ten, but another choice of orbitals often changes a share by 10 to 60% of itself, and typically moves a centre by 0.1 eV, or by 0.3 for an early metal's d and 0.7 for a metal's p."}, "notes": ["Our DFT code projects the states on free atoms' orbitals, made orthogonal by Löwdin's method, and our own script averages over energy, so counts and shares are approximate.", "A shell's centre is the mean energy of the middle 80% of its filled states, over all its element's atoms, and its marks are the means around their 10% and 90% points. Its count includes its share of the bonds, so a formally empty shell has one too.", "Energies are from the Fermi level, and states are counted down to −17 eV. A shell may have gaps between its marks, so its centre is a mean and needn't be a level. Weight in a distant band can pull a mark far out, and the centre too.", "Densities of states are of both spins, and are converged to about 5%, except beside narrow peaks and in dips. Those at the Fermi level are averaged over about 0.1 eV, so beside a steep edge they take in its tail.", "The empty d shell of K isn't projected on, though those of Ca, Sr and Ba are. So the other atoms' figures take in part of that weight, and can read up to about a fifth higher than they would beside one of those three.", "The rest of the states lies in shells that aren't named, such as most elements' outer s, or in no orbital, as between the atoms. Most metals' empty p shells aren't projected on, so their neighbours' counts and shares take in part of that weight.", "The empty d shell of Sr is projected on for the shares, and not for the counts.", "The d shell of Sr is wide enough to take in part of the neighbours' states, so its weight at the Fermi level can be too high."], "structure": {"cell": {"a": 8.393}, "sites": [["K", "4a", 0, 0, 0], ["Sr", "4b", 0.5, 0.5, 0.5], ["B", "48g", 0.1004, 0.25, 0.25]], "relaxed_in": "r²SCAN", "starting_structure": "a calculated one from the Alexandria database"}, "values": {"filled_shells": {"K 3p": {"electrons_per_atom": 6.0, "centre_eV": -12.71, "lower_mark_eV": -12.9, "upper_mark_eV": -11.8}, "B 2p": {"electrons_per_atom": 2.5, "centre_eV": -3.66, "lower_mark_eV": -10.2, "upper_mark_eV": -0.8}}, "states_at_the_fermi_level_per_eV_per_atom": 0.11, "mean_states_per_eV_per_atom_in_ranges_from_the_fermi_level": {"−1.5 to 0 eV": 0.38, "−0.3 to 0 eV": 0.12, "0 to 0.3 eV": 0.11, "0 to 1.5 eV": 0.049}, "shares_at_the_fermi_level_percent": {"B 2p": 95, "Sr 4d": 2, "the rest": 3}, "states_at_the_fermi_level_per_eV_per_atom_of_its_element": {"Sr 4d": 0.032, "B 2p": 0.12}}, "ground_state": {"method": "r²SCAN", "program": "our DFT code", "energy_above_hull_meV_per_atom": 0, "magnetic_order": "none"}, "notes_on_the_results": {"notes": ["Within 1.5 eV of the Fermi level the density of states, per eV and atom and averaged over about 0.1 eV, is highest (0.59) at −1.10 eV. It stays above half of that from −2.48 to −0.48 eV, which reaches beyond those 1.5 eV. Unaveraged, it is under 0.002, as in a gap or a very light band, from about +0.85 to +1.30 eV.", "The remaining notes are on the crystal's structure and ground state.", "The ground state's Fermi level lies about 0.9 eV below a gap of about 0.4 eV, with 1 hole between them for every 14 atoms."]}, "run_times": {"this_property": ["Our DFT code, r²SCAN single point with density of states, 2 runs (14 atoms, 8×8×8 k-mesh, 14×14×14 k-mesh for the density of states): 8 to 9 s each on 16 vCPUs (Intel Xeon).", "Of these, the runs added for the analysis of the shells (methods run: r²SCAN) used 2.4 vCPU-minutes.", "Of these, the runs added for the analysis of the Fermi level (methods run: r²SCAN) used 2.1 vCPU-minutes.", "A calculation may also rest on runs that weren't added for it."]}}